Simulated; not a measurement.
{"formula": "ScGe2", "space_group": "Cmcm", "property": "surface energy and work function", "of": {"face": "(0 0 1)", "termination": "ScGe2, with ScGe2 at 1.89 Å beneath it as cut"}, "method": {"name": "r²SCAN on a slab", "program": "dft", "known_error": "In our r²SCAN tests, work functions were 0.2 eV too low on average and up to 0.7 (37 faces of 16 crystals), and five elements' mean surface energies within 21% of measurement; compounds' are untested."}, "notes": ["The surface stress is rough: in our test on one face of a metal, it went from 0.8 to 1.9 N/m with the mesh and the thickness.", "The cut breaks 20.6 Sc–Ge (2.80 to 2.94 Å), 10.3 Ge–Ge (2.53 to 2.70 Å) and 3.4 Sc–Sc (3.64 Å) bonds per nm², for the two new faces together.", "The slab is bare and stoichiometric. A learned potential (PET-OMat) chose its cut and starting positions, from which r²SCAN relaxed it. A reconstruction may have been missed, and no other thickness was tried."], "structure": {"cell": {"a": 3.862, "b": 15.096, "c": 3.786}, "sites": [["Sc", "4c", 0, 0.103, 0.25], ["Ge", "4c", 0, 0.4444, 0.25], ["Ge", "4c", 0, 0.7482, 0.25]], "relaxed_in": "r²SCAN", "starting_structure": "a calculated one from the Materials Project", "slab": {"atoms": 24, "thickness_A": 15.1, "surface_cell": {"a": 3.86, "b": 7.79, "gamma": 75.6}}}, "values": {"surface_energy_J_per_m2": 1.24, "work_function_eV": 4.21, "tensile_surface_stress_averaged_over_directions_N_per_m": 1.8, "outer_atoms_move_out_from_slab_middle_A": {"Sc": 0.03, "Ge": {"least": -0.05, "greatest": 0.18}}}, "ground_state": {"method": "r²SCAN", "program": "dft", "energy_above_hull_meV_per_atom": 21, "magnetic_order": "none"}, "notes_on_the_results": {"notes": ["Another cut of this face gives 1.23 J/m².", "The remaining notes are on the crystal's structure and ground state.", "An estimate puts this formula's other structure higher. It rests on a stored DFT result in the DFT code's r²SCAN."]}, "run_times": {"this_property": ["The learned potential PET-OMat, first guess at the structure, which DFT may not use (6 atoms): 8 s on 4 vCPUs (Intel Xeon).", "The learned potential PET-OMat, screening and relaxations of candidate slabs, 4 runs (at most 112 atoms): from 29 s (1 face) to 2.1 min (13 faces) on 16 vCPUs, summing to 3.8 min.", "r²SCAN relaxation in a fixed cell, 5 runs (cell with vacuum): from 68 s (12 atoms, 100 k-points, 5 steps) to 12 min (48 atoms, 30 k-points, 6 steps) on 16 vCPUs (AMD EPYC), summing to 20 min.", "r²SCAN single point, 9 runs: from 10 s (6 atoms, 1,890 k-points) to 3.0 min (48 atoms, 56 k-points, cell with vacuum) on 16 vCPUs, summing to 8.0 min.", "r²SCAN single point (6 atoms, 1,764 k-points): 66 s on 4 vCPUs (AMD EPYC).", "Together these used 8.5 vCPU-hours.", "These runs were for 5 cuts of its faces together."]}}